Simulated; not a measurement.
{"formula": "Ca6Ni5O15", "space_group": "C2", "property": "electric field gradients and quadrupole couplings", "method": {"name": "r²SCAN+U (U = 2.4 eV on Ni)", "program": "our DFT code", "known_error": "In our tests on 74 crystals, none a known magnet or with a U, 83 quadrupole couplings lay typically 10% from the measured ones, but small ones can be far off, and in four salts with nearly degenerate d orbitals Fe's Mössbauer splittings were mostly 1.6 to 3 times too large."}, "notes": ["The gradients are for atoms at rest. Vzz is the tensor's principal value of largest size. A coupling is the size of eQVzz/h, for the isotope's tabulated quadrupole moment Q (Stone, IAEA, INDC(NDS)-0833, 2021). A site's number counts its element's sites in the structure's order.", "The gradients are those of the magnetic state, whose order, uneven filling of the orbitals or slight distortion can give a site a gradient or an asymmetry that the structure's symmetry forbids. Where it makes a site's atoms differ, the largest is given. An NQR line leaves out the hyperfine field of that order, which would split it.", "The remaining notes are on the crystal's structure and ground state.", "In our tests on oxides, the gap in r²SCAN with a U missed measured ones by 0.5 eV on average, and was about as often too wide as too narrow.", "r²SCAN+U can choose the wrong magnetic order, or give one to a crystal that really has none.", "With a U, an order of the d orbitals can distort a crystal far more than it really does."], "caution": "Some of these results are doubtful; see the notes after them.", "values": {"sites": {"Ca1": {"Vzz_1e21_V_per_m2": 2.13, "asymmetry": 0.28, "isotope": "43Ca", "quadrupole_coupling_size_MHz": 2.1, "highest_NQR_line_MHz": 0.446}, "Ca2": {"Vzz_1e21_V_per_m2": -4.38, "asymmetry": 0.33, "isotope": "43Ca", "quadrupole_coupling_size_MHz": 4.32, "highest_NQR_line_MHz": 0.916}, "Ca3": {"Vzz_1e21_V_per_m2": -4.6, "asymmetry": 0.28, "isotope": "43Ca", "quadrupole_coupling_size_MHz": 4.54, "highest_NQR_line_MHz": 0.965}, "Ca4": {"Vzz_1e21_V_per_m2": -2.31, "asymmetry": 0.99, "isotope": "43Ca", "quadrupole_coupling_size_MHz": 2.28, "highest_NQR_line_MHz": 0.437}, "Ni1": {"Vzz_1e21_V_per_m2": 5.48, "asymmetry": 0.1, "isotope": "61Ni", "quadrupole_coupling_size_MHz": 21.5, "highest_NQR_line_MHz": 10.7}, "Ni2": {"Vzz_1e21_V_per_m2": -7.88, "asymmetry": 0.61, "isotope": "61Ni", "quadrupole_coupling_size_MHz": 30.9, "highest_NQR_line_MHz": 16.4}, "Ni3": {"Vzz_1e21_V_per_m2": 3.26, "asymmetry": 0.45, "isotope": "61Ni", "quadrupole_coupling_size_MHz": 12.8, "highest_NQR_line_MHz": 6.6}, "O1": {"Vzz_1e21_V_per_m2": -9.09, "asymmetry": 0.25, "Vzz_axis": "at 85° to its shortest bond (to Ni)", "isotope": "17O", "quadrupole_coupling_size_MHz": 5.63, "highest_NQR_line_MHz": 1.67}, "O2": {"Vzz_1e21_V_per_m2": -13.3, "asymmetry": 0.17, "Vzz_axis": "at 86° to its shortest bond (to Ni)", "isotope": "17O", "quadrupole_coupling_size_MHz": 8.23, "highest_NQR_line_MHz": 2.46}, "O3": {"Vzz_1e21_V_per_m2": -13.1, "asymmetry": 0.07, "Vzz_axis": "at 85° to its shortest bond (to Ni)", "isotope": "17O", "quadrupole_coupling_size_MHz": 8.11, "highest_NQR_line_MHz": 2.43}, "O4": {"Vzz_1e21_V_per_m2": 9.33, "asymmetry": 0.68, "Vzz_axis": "towards a neighbouring Ni", "isotope": "17O", "quadrupole_coupling_size_MHz": 5.78, "highest_NQR_line_MHz": 1.61}, "O5": {"Vzz_1e21_V_per_m2": -10.0, "asymmetry": 0.27, "Vzz_axis": "at 88° to its shortest bond (to Ni)", "isotope": "17O", "quadrupole_coupling_size_MHz": 6.21, "highest_NQR_line_MHz": 1.84}, "O6": {"Vzz_1e21_V_per_m2": -12.6, "asymmetry": 0.05, "Vzz_axis": "at 86° to its shortest bond (to Ni)", "isotope": "17O", "quadrupole_coupling_size_MHz": 7.81, "highest_NQR_line_MHz": 2.34}, "O7": {"Vzz_1e21_V_per_m2": -9.26, "asymmetry": 0.7, "Vzz_axis": "at 88° to its shortest bond (to Ni)", "isotope": "17O", "quadrupole_coupling_size_MHz": 5.73, "highest_NQR_line_MHz": 1.59}, "O8": {"Vzz_1e21_V_per_m2": 10.5, "asymmetry": 0.58, "Vzz_axis": "towards a neighbouring Ni", "isotope": "17O", "quadrupole_coupling_size_MHz": 6.5, "highest_NQR_line_MHz": 1.84}}}, "structure": {"cell": {"a": 9.862, "b": 9.109, "c": 6.61, "beta": 94.73}, "sites": [["Ca", "2a", 0, 0, 0], ["Ca", "2b", 0, 0.1621, 0.5], ["Ca", "4c", 0.1588, 0.7003, 0.8093], ["Ca", "4c", 0.1766, 0.5278, 0.358], ["Ni", "2a", 0, 0.355, 0], ["Ni", "4c", 0.1016, 0.8527, 0.4021], ["Ni", "4c", 0.1977, 0.3534, 0.7971], ["O", "2b", 0, 0.6925, 0.5], ["O", "4c", 0.045, 0.4732, 0.7831], ["O", "4c", 0.0697, 0.2092, 0.8399], ["O", "4c", 0.0912, 0.9383, 0.659], ["O", "4c", 0.1302, 0.7572, 0.1546], ["O", "4c", 0.1859, 0.3809, 0.0745], ["O", "4c", 0.1923, 0.0126, 0.274], ["O", "4c", 0.2027, 0.2904, 0.5263]], "relaxed_in": "r²SCAN+U (U = 2.4 eV on Ni)", "starting_structure": "a guess, made by putting other elements into another crystal's structure, and relaxing or resizing it with learned potentials"}, "ground_state": {"method": "r²SCAN+U", "program": "our DFT code", "energy_above_hull_meV_per_atom": 32, "magnetic_order": "ferromagnetic", "kind_of_order_is_decided_in_this_method": false}, "notes_on_the_results": {"notes": ["By Löwdin's projections, O2's p orbital along the axis of Vzz holds 1.86 electrons, and the two across it 1.54 each on average; O3's p orbital along the axis of Vzz holds 1.85 electrons, and the two across it 1.54 each on average; O6's p orbital along the axis of Vzz holds 1.85 electrons, and the two across it 1.54 each on average. These counts move charge from anions to cations, so they compare only between sites with like neighbours, and to about 0.03 electron. In our tests such counts followed large changes of a gradient, but not always those of about 10%.", "The gradient at Ni1, Ni2 and Ni3 is less sure than the known error says. In our repeats of gradients over 0.3 × 10²¹ V/m² that passed our other checks, our DFT code's and VASP's sizes differed by over a quarter at 17 of 48 sites of Ni and 12 of 44 of Ir, against 4% of all others.", "Where the asymmetry is near 1, Vzz's sign and axis say little.", "The remaining notes are on the crystal's structure and ground state.", "The crystal's relaxation began in space group R32 with 26 atoms in the primitive cell, and didn't keep that symmetry.", "The magnetic order is undecided, since an order that lay near or below parallel spins in rougher runs has no final run on this structure.", "The electrons with a U may settle in several states, and this is the lowest that a search found in this cell."]}, "run_times": {"this_property": ["Our DFT code, r²SCAN+U single point with electric field gradients (52 atoms, 72 k-points, spin-polarised): 3.6 min on 16 vCPUs (AMD EPYC).", "Our DFT code, r²SCAN+U single point (52 atoms, 72 k-points, spin-polarised): 4.2 min on 16 vCPUs (AMD EPYC).", "Together these used 2.1 vCPU-hours."]}}